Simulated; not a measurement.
{"formula": "GaN", "space_group": "P6_3mc", "property": "the electronic permittivity and Born charges in a chosen functional, on the same structure", "method": {"name": "the electrons' response, starting from the crystal as relaxed in r²SCAN", "program": "our DFT code", "settings": {"functional": "r2scan"}, "run_in": "r²SCAN", "as_run": ["Our DFT code calculated the response to a field by perturbation theory in r²SCAN, on the structure from r²SCAN."], "by_quantity": ["birefringence: r²SCAN, on the structure from r²SCAN, of the electrons alone, at long wavelengths; in size", "electronic permittivity: r²SCAN, on the structure from r²SCAN", "refractive index: r²SCAN, on the structure from r²SCAN, of the electrons alone, at long wavelengths"], "in_general": "Perturbation theory in the chosen functional, with no U, gives the electrons' response to a uniform field, with local fields and exchange and correlation. The structure and magnetic order stay the ground state's, so a difference between functionals is the electrons' alone. Against about 20 crystals' measurements, the mean permittivity in PBEsol was typically 10% high, in r²SCAN 4% high and in HSE06 2% off, more at narrow gaps. Our DFT code, or in a repeat VASP, gives the permittivity and the Born charges, and our own scripts impose the crystal's symmetry and the charges' sum rule, and take square roots for the indices."}, "notes": ["Our DFT code calculated the response to a field by perturbation theory in r²SCAN, on the structure from r²SCAN."], "values": {"electronic_permittivity_in_r²SCAN": 5.42, "refractive_index_in_r²SCAN": 2.329, "birefringence_in_r²SCAN": 0.034}, "structure": {"cell": {"a": 3.183, "c": 5.183}, "sites": [["Ga", "2b", "1/3", "2/3", 0], ["N", "2b", "1/3", "2/3", 0.3769]], "relaxed_in": "r²SCAN", "starting_structure": "a calculated one from the Materials Project"}, "notes_on_the_results": {"notes": ["Electronic permittivity ε∞, with the ions held: 5.37 in the plane of a and b and 5.53 along c, with a mean of 5.42. Well below the gap and above the vibrations, the mean gives a refractive index of 2.329, and the birefringence is 0.034, with the higher index for a field along c.", "Born charges in e, as means over directions: Ga +2.68, N −2.68."]}, "run_times": {"this_calculation": ["Our DFT code, r²SCAN single point (4 atoms, 486 k-points): 6 s on 4 vCPUs (Intel Xeon).", "Our DFT code, r²SCAN DFPT permittivity and Born charges with their ground state (4 atoms, 486 k-points, 600-point k-mesh for the field's response in a reduced basis): 54 s on 4 vCPUs (Intel Xeon).", "Together these used 4.0 vCPU-minutes."]}}